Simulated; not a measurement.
{"formula": "Sr2Ir2AlSi", "space_group": "P4mm", "property": "electric field gradients and quadrupole couplings", "method": {"name": "r²SCAN", "program": "dft", "known_error": "These runs use's own PAW data, which differ from the ground state's."}, "notes": ["The gradients are for atoms at rest. Vzz is the tensor's principal value of largest size. A coupling is the size of eQVzz/h, for the isotope's tabulated quadrupole moment Q (Stone, IAEA, INDC(NDS)-0833, 2021). A site's number counts its element's sites in the structure's order.", "Spin–orbit coupling is left out, which can move the gradients at and beside Ir. In our tests it moved some heavy elements' by next to nothing, and Bi's in Bi₂Se₃ by over half."], "caution": "Some of these results are doubtful; see the notes after them.", "structure": {"cell": {"a": 4.257, "c": 7.854}, "sites": [["Sr", "1a", 0, 0, 0], ["Sr", "1b", 0.5, 0.5, 0.3707], ["Ir", "2c", 0.5, 0, 0.6946], ["Al", "1a", 0, 0, 0.531], ["Si", "1b", 0.5, 0.5, 0.8352]], "relaxed_in": "r²SCAN", "starting_structure": "a calculated one from the Open Quantum Materials Database"}, "values": {"sites": {"Sr1": {"Vzz_1e21_V_per_m2": -3.6, "asymmetry": 0.0, "isotope": "87Sr", "quadrupole_coupling_size_MHz": 26.6, "highest_NQR_line_MHz": 4.43}, "Sr2": {"Vzz_1e21_V_per_m2": -0.23, "asymmetry": 0.0, "isotope": "87Sr", "quadrupole_coupling_size_MHz": 1.67, "highest_NQR_line_MHz": 0.279}, "Ir": {"Vzz_1e21_V_per_m2": 13.3, "asymmetry": 0.24, "Vzz_axis": "along c", "isotope": "191Ir", "quadrupole_coupling_size_MHz": 262, "highest_NQR_line_MHz": 132}, "Al": {"Vzz_1e21_V_per_m2": 0.71, "asymmetry": 0.0, "isotope": "27Al", "quadrupole_coupling_size_MHz": 2.52, "highest_NQR_line_MHz": 0.755}, "Si": {"Vzz_1e21_V_per_m2": 1.18, "asymmetry": 0.0}}}, "ground_state": {"method": "r²SCAN", "program": "dft", "energy_above_hull_meV_per_atom": null, "magnetic_order": "none"}, "notes_on_the_results": {"notes": ["By Löwdin's projections in the DFT code, Ir's d orbitals hold 8.15 electrons, and dxy + dx²−y² − (dxz + dyz)/2 − dz² is −0.24, with z along the axis of Vzz. These counts move charge from anions to cations, so they compare only between sites with like neighbours, and to about 0.03 electron. A positive imbalance makes Vzz more positive, but uneven p orbitals, which aren't counted, often outweigh it.", "The gradient at Ir is less sure than the known error says.", "At Sr1, Sr2, Al and Si, a coarser mesh of k-points may change the gradient by up to a quarter, or by 0.04 × 10²¹ V/m² where it is small.", "The remaining notes are on the crystal's structure and ground state.", "We don't give the energy above the hull, which is in doubt."]}, "run_times": {"this_property": ["r²SCAN single point with electric field gradients (6 atoms, 2,744 k-points): 2.3 min on 4 vCPUs (Intel Xeon).", "r²SCAN single point with electric field gradients on a coarser k-mesh as a check (6 atoms, 1,280 k-points): 59 s on 4 vCPUs (Intel Xeon).", "r²SCAN single point (6 atoms, 640 k-points): 16 s on 4 vCPUs (AMD EPYC).", "Together these used 14 vCPU-minutes."]}}